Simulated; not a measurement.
{"formula": "Eu2Ti2O7", "space_group": "Fd-3m", "property": "Mössbauer parameters", "of": {"nucleus": "151Eu"}, "method": {"name": "r²SCAN", "program": "dft", "known_error": "In our tests its isomer shifts missed 26 measured ones by 1.3 mm/s on average, of a range of 14."}, "notes": ["The parameters are for atoms at rest. Velocities are for the γ ray of 21.54 keV. The coupling is eQVzz, for the ground level's tabulated quadrupole moment Q of +903 mb (Stone, IAEA, INDC(NDS)-0833, 2021).", "The isomer shift is against EuF₃, from the density at the nucleus by a straight line that is fitted to the measured shifts of 26 sites. It spreads the shifts of Eu(II) about half as widely again as they are measured. For Eu(III) it has held only in oxides and a fluoride. Beside Cl and Br, r²SCAN left that ion partly divalent, and its shift 4 mm/s too low. We haven't compared this nucleus's calculated couplings with measured ones.", "Spin–orbit coupling is left out, which can move the gradients at and beside Eu. In our tests it moved some heavy elements' by next to nothing, and Bi's in Bi₂Se₃ by over half.", "The gradients are those of the magnetic state, whose order, uneven filling of the orbitals or slight distortion can give a site a gradient or an asymmetry that the structure's symmetry forbids.", "The remaining notes are on the crystal's structure and ground state.", "r²SCAN puts Eu's filled 4f levels too high, which narrows the gap of a compound of divalent Eu or closes it, and its volume can be 5% too small. It also binds trivalent Eu too weakly, by about 0.6 eV for each Eu atom beyond its usual error, in our test against measurement.", "Beside the open 4f shell of trivalent Ce, Eu or Yb, the gap in r²SCAN usually opens at the 4f levels, and was 4 to 8 times too narrow in our tests on five oxides.", "r²SCAN can choose the wrong magnetic order, or give one to a crystal that really has none."], "caution": "The crystal's structure or ground state is in some doubt; see the notes after the results.", "structure": {"origin_choice": 2, "cell": {"a": 10.201}, "sites": [["Eu", "16c", 0, 0, 0], ["Ti", "16d", 0.5, 0.5, 0.5], ["O", "8a", 0.125, 0.125, 0.125], ["O", "48f", 0.4234, 0.125, 0.125]], "relaxed_in": "r²SCAN", "starting_structure": "a measured one from the Crystallography Open Database"}, "values": {"sites": {"Eu": {"isomer_shift_mm_per_s": 0.7, "quadrupole_coupling_mm_per_s": null}}}, "ground_state": {"method": "r²SCAN", "program": "dft", "energy_above_hull_meV_per_atom": 0, "magnetic_order": "ferromagnetic"}, "notes_on_the_results": {"notes": ["At Eu the calculation gives a quadrupole coupling eQVzz of −29.06 mm/s, from Vzz = −23.1 along ⟨111⟩ (towards a neighbouring O) and η = 0, with Vzz in 10²¹ V/m².", "No quadrupole coupling is given as a value, since the f shell isn't half full, and this calculation can't be relied on for which of its orbitals are filled.", "No hyperfine field is given, since in our tests at Eu and Gd its contact part was 3 to 8 times the whole measured field.", "The remaining notes are on the crystal's structure and ground state.", "Its Eu has a moment of about 6 μB, which marks it as trivalent, or nearly so. The real trivalent ion has no moment in its ground state, since its orbital moment, which is left out here, cancels its spin. r²SCAN also puts its one empty majority-spin 4f level at or just above the Fermi level, which closes any real gap or makes it far too narrow."]}, "run_times": {"this_property": ["r²SCAN single point with electric field gradients (22 atoms, 6×6×6 k-mesh, spin-polarised): 24 s on 16 vCPUs (AMD EPYC)."]}}